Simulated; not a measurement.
{"formula": "Pb2V3O9", "space_group": "Cc", "property": "effective masses", "method": {"name": "r²SCAN+U without spin–orbit coupling or phonons, as the bare bands' conductivity masses, averaged over each edge's carriers at 300 K", "program": "The DFT code and BoltzTraP2 26.3.1"}, "notes": ["A carrier's mass is the harmonic mean over directions.", "The distance to the next band is the least at one k-point, among the states within 0.1 eV of the edge.", "The masses are averaged over magnetic domains.", "Spin–orbit coupling on its heavy atoms can change the masses markedly.", "The moments are held in their order, which a real crystal may have lost at 300 K. Another order, even of nearly the same energy, can halve or double a heavy mass.", "Values are capped at 50 mₑ. A heavier mass is only rough, and the interpolation's noise can make it far too light.", "These masses can depend strongly on the U, and with the same U two codes differed by a quarter in one of our tests. Real carriers in such a crystal may hop as small polarons, which are left out.", "The remaining notes are on the crystal's structure and ground state.", "r²SCAN+U can choose the wrong magnetic order, or give one to a crystal that really has none.", "A U can give moments to a compound with one d electron that really has none, as it does the metal SrVO₃, and VO₂, whose ions really pair."], "caution": "Some of these results are doubtful; see the notes after them.", "values": {"electron_mass_mₑ": 3.8, "electron_masses_by_direction_mₑ": {"along [101]": 1.3, "along b": 28, "at 5° from [10−1]": "over 50"}, "electron_density_of_states_mass_mₑ": 5.5, "effective_density_of_conduction_states_at_300_K_per_cm3": 3.2e+20, "distance_to_the_next_conduction_band_of_its_spin_eV": 0.11, "hole_mass_mₑ": 22, "hole_masses_by_direction_mₑ": {"along b": 19, "at 14° from a": 20, "at 14° from the normal to the ab plane": 28}, "hole_density_of_states_mass_mₑ": 8.2, "effective_density_of_valence_states_at_300_K_per_cm3": 5.9e+20, "distance_to_the_next_valence_band_of_its_spin_eV": 0.0}, "structure": {"cell": {"a": 7.636, "b": 16.373, "c": 7.039, "beta": 119.46}, "sites": [["Pb", "4a", 0.0112, 0.0473, 0.0304], ["Pb", "4a", 0, 0.3795, 0.5], ["V", "4a", 0.0477, 0.4197, 0.0172], ["V", "4a", 0.3284, 0.2554, 0.2998], ["V", "4a", 0.537, 0.3388, 1.0073], ["O", "4a", 0.1499, 0.0974, 0.7269], ["O", "4a", 0.2064, 0.4789, 0.9799], ["O", "4a", 0.1873, 0.3613, 0.2534], ["O", "4a", 0.2067, 0.2203, 0.4773], ["O", "4a", 0.3786, 0.275, 0.0497], ["O", "4a", 0.3898, 0.0179, 0.5479], ["O", "4a", 0.4067, 0.1412, 0.2843], ["O", "4a", 0.4166, 0.4003, 0.7841], ["O", "4a", 0.5408, 0.2868, 0.5082]], "relaxed_in": "r²SCAN+U (U = 1 eV on V)", "starting_structure": "a measured one from the Crystallography Open Database"}, "ground_state": {"method": "r²SCAN+U", "program": "dft", "energy_above_hull_meV_per_atom": 5, "magnetic_order": "antiferromagnetic"}, "notes_on_the_results": {"notes": ["Electrons: 1.34 mₑ along [101], 28.0 along b and 190 at 5° from [10−1], with a harmonic mean of 3.81. Their density-of-states mass, with all bands and valleys, is 5.47 mₑ. At the edge's own wavevector, the next band of its spin lies 0.15 eV higher. Among the states within 0.1 eV of the edge, that vertical distance falls to about 0.11 eV.", "The gap of these bands, 1.52 eV, is well under HSE06's, 2.97, but HSE06 can overstate the gaps of such compounds, so either may be the nearer.", "The magnetic cell is twice as large as the crystal's primitive cell. That folds the bands, so the next band can be the same one, brought from another wavevector."], "on_the_method": {"known_error": "We have no test on magnets or on bands as narrow as its electrons' and holes', whose masses depend strongly on the functional and the U, and whose real carriers often hop as small polarons."}}, "run_times": {"this_property": ["r²SCAN+U single point with band energies, 6 runs (56 atoms, 64 k-points, spin-polarised): from 3.4 min (bands at 38 k-points) to 10 min (bands at 160 k-points) on 16 vCPUs (AMD EPYC), summing to 50 min.", "BoltzTraP2, band interpolation and Boltzmann transport (56 atoms, 10 bands, 256 irreducible k-points): 3 s on 4 vCPUs (Intel Xeon).", "Together these used 13 vCPU-hours."]}}